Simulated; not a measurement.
{"material": "amorphous Ga₂Zn₂O₅ on 4H-SiC", "family": "amorphous insulators on GaN and silicon carbide", "design": {"channel": "4H-SiC", "host": "Zn", "guest": "Ga", "share": 0.5, "nitrogen": 0}, "what": "one periodic stack of amorphous Ga₂Zn₂O₅ and 4H-SiC(0001), with two interfaces", "formula": "Ga28Zn28C120H24O82Si120", "method": "Quenched from the melt with the learned potential PET-MAD, and partly relaxed in r²SCAN with the channel's inner planes held. The barriers use this stack's line-up, HSE06 edges for the channel, and dielectric-dependent PBE0 edges for the vibrating glass. The channel is two mirrored halves, whose backs are capped with hydrogen and face each other across a gap.", "check_against_measurements": {"summary": "Barriers for holes were compared with 18 photoemission values from three groups, mostly of simple oxides on GaN. A change of insulator within one group's values was 0.63 eV off, against 1.03 eV for predicting no change, but among the metal oxides alone it was hardly better than predicting no change. Barriers for electrons failed the same check (1.6 eV off, no better than no change), and oxynitrides, the interface's own dipole and the other properties are unchecked.", "properties": {"barrier for holes": {"bar": "missed, with an error in a change of 0.63 eV, where 0.5 was allowed and predicting no change gives 1.03", "least_change_taken_as_resolved": "0.65 eV"}}, "failed": {"barrier for electrons": "an error in a change of 1.63 eV, against a bar of 0.50 and 1.60 for predicting no change"}}, "known_limit": "Against 12 measured cases on GaN and SiC, ten of this method's conduction edges were within about 0.8 eV, as often high as low. MgO's was about 3 eV too low, and that of an oxide of Al and Ti 1.5 eV too high. So a change in the barrier for electrons between insulators was no better than predicting none.", "caveats": ["By our own rule, a cell is partly crystallised if its cations' strongest Bragg peak is over half a perfect crystal's. Glassy ones have 0.15 to 0.4 of it, and some lie between.", "The hybrid's gaps of these glasses can miss those of real films by about 2 eV either way. Silica's is 9.9 eV against a measured 8.9 (Afanas'ev and Stesmans, 2000), and MgO's barriers on GaN are 2.3 eV for holes and 0.1 for electrons, against a measured 1.2 and 2.8 (Supardan and colleagues, 2019)."], "quench_ps": 14.7, "partly_crystallised": false, "strongest_bragg_peak_of_the_cations": 0.31, "barriers_ev": {"electrons": -1.343, "holes": 2.064}, "r2scan_gap_at_one_k_point_ev": 1.619, "largest_force_left_ev_angstrom": 0.078, "structure_from_learned_potential": {"lattice_angstrom": [[9.228, 5.328, 0.0], [-9.228, 5.328, 0.0], [0.0, 0.0, 47.38]], "sites_fractional": [["Si", 0.998, 0.5006, 0.5782], ["Si", 0.1647, 0.8336, 0.5787], ["Si", 0.0009, 0.0029, 0.5791], ["Si", 0.1656, 0.3342, 0.5791], ["Si", 0.3314, 0.6689, 0.5784], ["Si", 0.3297, 0.1675, 0.5787], ["Si", 0.4976, 0.5057, 0.5793], ["Si", 0.6638, 0.8376, 0.5779], ["Si", 0.4976, 0.0022, 0.5779], ["Si", 0.6636, 0.3352, 0.5779], ["Si", 0.8298, 0.6703, 0.5787], ["Si", 0.8305, 0.1704, 0.5788], ["C", 0.1645, 0.6673, 0.5652], ["C", 0.3309, 0.0014, 0.5653], ["C", 0.1656, 0.1677, 0.5652], ["C", 0.3316, 0.5025, 0.5652], ["C", 0.4973, 0.8357, 0.5647], ["C", 0.4969, 0.3361, 0.566], ["C", 0.6648, 0.6703, 0.5651], ["C", 0.8334, 0.0037, 0.566], ["C", 0.6642, 0.1687, 0.5647], ["C", 0.8312, 0.5024, 0.5655], ["C", 0.9986, 0.8348, 0.5654], ["C", 0.9979, 0.3342, 0.5653], ["Si", 0.1663, 0.6665, 0.5254], ["Si", 0.3327, 0.0001, 0.5254], ["Si", 0.1665, 0.1667, 0.5255], ["Si", 0.3331, 0.5005, 0.5256], ["Si", 0.4994, 0.8335, 0.5251], ["Si", 0.4991, 0.3338, 0.5257], ["Si", 0.6663, 0.6673, 0.5254], ["Si", 0.8336, 0.0008, 0.5257], ["Si", 0.6663, 0.167, 0.5252], ["Si", 0.833, 0.5005, 0.5255], ["Si", 0.9997, 0.8335, 0.5256], ["Si", 0.9996, 0.3333, 0.5255], ["C", 0.1667, 0.5, 0.5121], ["C", 0.3333, 0.8333, 0.5121], ["C", 0.1667, 1.0, 0.5121], ["C", 0.3333, 0.3333, 0.5121], ["C", 0.5, 0.6667, 0.5121], ["C", 0.5, 0.1667, 0.5121], ["C", 0.6667, 0.5, 0.5121], ["C", 0.8333, 0.8333, 0.5121], ["C", 0.6667, 1.0, 0.5121], ["C", 0.8333, 0.3333, 0.5121], ["C", 0.0, 0.6667, 0.5121], ["C", 0.0, 0.1667, 0.5121], ["Si", 0.1667, 0.5, 0.4721], ["Si", 0.3333, 0.8333, 0.4721], ["Si", 0.1667, 1.0, 0.4721], ["Si", 0.3333, 0.3333, 0.4721], ["Si", 0.5, 0.6667, 0.4721], ["Si", 0.5, 0.1667, 0.4721], ["Si", 0.6667, 0.5, 0.4721], ["Si", 0.8333, 0.8333, 0.4721], ["Si", 0.6667, 1.0, 0.4721], ["Si", 0.8333, 0.3333, 0.4721], ["Si", 0.0, 0.6667, 0.4721], ["Si", 0.0, 0.1667, 0.4721], ["C", 0.1667, 0.6667, 0.4588], ["C", 0.3333, 0.0, 0.4588], ["C", 0.1667, 0.1667, 0.4588], ["C", 0.3333, 0.5, 0.4588], ["C", 0.5, 0.8333, 0.4588], ["C", 0.5, 0.3333, 0.4588], ["C", 0.6667, 0.6667, 0.4588], ["C", 0.8333, 0.0, 0.4588], ["C", 0.6667, 0.1667, 0.4588], ["C", 0.8333, 0.5, 0.4588], ["C", 0.0, 0.8333, 0.4588], ["C", 0.0, 0.3333, 0.4588], ["Si", 0.1667, 0.6667, 0.419], ["Si", 0.3333, 0.0, 0.419], ["Si", 0.1667, 0.1667, 0.419], ["Si", 0.3333, 0.5, 0.419], ["Si", 0.5, 0.8333, 0.419], ["Si", 0.5, 0.3333, 0.419], ["Si", 0.6667, 0.6667, 0.419], ["Si", 0.8333, 0.0, 0.419], ["Si", 0.6667, 0.1667, 0.419], ["Si", 0.8333, 0.5, 0.419], ["Si", 0.0, 0.8333, 0.419], ["Si", 0.0, 0.3333, 0.419], ["C", 1.0, 0.5, 0.4058], ["C", 0.1667, 0.8333, 0.4058], ["C", 0.0, 0.0, 0.4058], ["C", 0.1667, 0.3333, 0.4058], ["C", 0.3333, 0.6667, 0.4058], ["C", 0.3333, 0.1667, 0.4058], ["C", 0.5, 0.5, 0.4058], ["C", 0.6667, 0.8333, 0.4058], ["C", 0.5, 1.0, 0.4058], ["C", 0.6667, 0.3333, 0.4058], ["C", 0.8333, 0.6667, 0.4058], ["C", 0.8333, 0.1667, 0.4058], ["Si", 1.0, 0.5, 0.3658], ["Si", 0.1667, 0.8333, 0.3658], ["Si", 0.0, 0.0, 0.3658], ["Si", 0.1667, 0.3333, 0.3658], ["Si", 0.3333, 0.6667, 0.3658], ["Si", 0.3333, 0.1667, 0.3658], ["Si", 0.5, 0.5, 0.3658], ["Si", 0.6667, 0.8333, 0.3658], ["Si", 0.5, 1.0, 0.3658], ["Si", 0.6667, 0.3333, 0.3658], ["Si", 0.8333, 0.6667, 0.3658], ["Si", 0.8333, 0.1667, 0.3658], ["C", 0.1667, 0.6667, 0.3525], ["C", 0.3333, 0.0, 0.3525], ["C", 0.1667, 0.1667, 0.3525], ["C", 0.3333, 0.5, 0.3525], ["C", 0.5, 0.8333, 0.3525], ["C", 0.5, 0.3333, 0.3525], ["C", 0.6667, 0.6667, 0.3525], ["C", 0.8333, 0.0, 0.3525], ["C", 0.6667, 0.1667, 0.3525], ["C", 0.8333, 0.5, 0.3525], ["C", 0.0, 0.8333, 0.3525], ["C", 0.0, 0.3333, 0.3525], ["H", 0.1667, 0.6667, 0.3299], ["H", 0.3333, 0.0, 0.3299], ["H", 0.1667, 0.1667, 0.3299], ["H", 0.3333, 0.5, 0.3299], ["H", 0.5, 0.8333, 0.3299], ["H", 0.5, 0.3333, 0.3299], ["H", 0.6667, 0.6667, 0.3299], ["H", 0.8333, 0.0, 0.3299], ["H", 0.6667, 0.1667, 0.3299], ["H", 0.8333, 0.5, 0.3299], ["H", 0.0, 0.8333, 0.3299], ["H", 0.0, 0.3333, 0.3299], ["Si", 0.0032, 0.5009, 0.0009], ["Si", 0.168, 0.8366, 0.0011], ["Si", 0.9987, 0.9996, 0.001], ["Si", 0.171, 0.3292, 0.997], ["Si", 0.337, 0.6695, 0.0013], ["Si", 0.3347, 0.1666, 0.0002], ["Si", 0.5038, 0.5058, 0.9997], ["Si", 0.6665, 0.8327, 0.0008], ["Si", 0.5012, 0.0043, 0.9974], ["Si", 0.6691, 0.3377, 0.9991], ["Si", 0.8385, 0.6716, 0.0002], ["Si", 0.8344, 0.1697, 0.9994], ["C", 0.169, 0.6688, 0.0134], ["C", 0.3352, 0.0008, 0.0133], ["C", 0.1675, 0.1661, 0.0132], ["C", 0.334, 0.4999, 0.0124], ["C", 0.5014, 0.837, 0.0131], ["C", 0.5025, 0.3369, 0.0125], ["C", 0.6702, 0.6684, 0.0139], ["C", 0.8326, 0.0024, 0.0132], ["C", 0.6681, 0.1705, 0.0123], ["C", 0.836, 0.502, 0.0129], ["C", 0.0024, 0.8355, 0.0141], ["C", 0.0045, 0.3338, 0.0121], ["Si", 0.1671, 0.6671, 0.0534], ["Si", 0.3339, 0.0002, 0.053], ["Si", 0.1669, 0.1669, 0.0529], ["Si", 0.3332, 0.4994, 0.0527], ["Si", 0.5003, 0.8345, 0.053], ["Si", 0.5007, 0.3341, 0.0527], ["Si", 0.6672, 0.6668, 0.0533], ["Si", 0.833, 0.0007, 0.0531], ["Si", 0.6666, 0.1673, 0.0525], ["Si", 0.8332, 0.4999, 0.053], ["Si", 0.0005, 0.8339, 0.0536], ["Si", 0.001, 0.333, 0.0526], ["C", 0.1667, 0.5, 0.0663], ["C", 0.3333, 0.8333, 0.0663], ["C", 0.1667, 1.0, 0.0663], ["C", 0.3333, 0.3333, 0.0663], ["C", 0.5, 0.6667, 0.0663], ["C", 0.5, 0.1667, 0.0663], ["C", 0.6667, 0.5, 0.0663], ["C", 0.8333, 0.8333, 0.0663], ["C", 0.6667, 1.0, 0.0663], ["C", 0.8333, 0.3333, 0.0663], ["C", 0.0, 0.6667, 0.0663], ["C", 0.0, 0.1667, 0.0663], ["Si", 0.1667, 0.5, 0.1063], ["Si", 0.3333, 0.8333, 0.1063], ["Si", 0.1667, 1.0, 0.1063], ["Si", 0.3333, 0.3333, 0.1063], ["Si", 0.5, 0.6667, 0.1063], ["Si", 0.5, 0.1667, 0.1063], ["Si", 0.6667, 0.5, 0.1063], ["Si", 0.8333, 0.8333, 0.1063], ["Si", 0.6667, 1.0, 0.1063], ["Si", 0.8333, 0.3333, 0.1063], ["Si", 0.0, 0.6667, 0.1063], ["Si", 0.0, 0.1667, 0.1063], ["C", 0.1667, 0.6667, 0.1196], ["C", 0.3333, 0.0, 0.1196], ["C", 0.1667, 0.1667, 0.1196], ["C", 0.3333, 0.5, 0.1196], ["C", 0.5, 0.8333, 0.1196], ["C", 0.5, 0.3333, 0.1196], ["C", 0.6667, 0.6667, 0.1196], ["C", 0.8333, 0.0, 0.1196], ["C", 0.6667, 0.1667, 0.1196], ["C", 0.8333, 0.5, 0.1196], ["C", 0.0, 0.8333, 0.1196], ["C", 0.0, 0.3333, 0.1196], ["Si", 0.1667, 0.6667, 0.1594], ["Si", 0.3333, 0.0, 0.1594], ["Si", 0.1667, 0.1667, 0.1594], ["Si", 0.3333, 0.5, 0.1594], ["Si", 0.5, 0.8333, 0.1594], ["Si", 0.5, 0.3333, 0.1594], ["Si", 0.6667, 0.6667, 0.1594], ["Si", 0.8333, 0.0, 0.1594], ["Si", 0.6667, 0.1667, 0.1594], ["Si", 0.8333, 0.5, 0.1594], ["Si", 0.0, 0.8333, 0.1594], ["Si", 0.0, 0.3333, 0.1594], ["C", 1.0, 0.5, 0.1726], ["C", 0.1667, 0.8333, 0.1726], ["C", 0.0, 0.0, 0.1726], ["C", 0.1667, 0.3333, 0.1726], ["C", 0.3333, 0.6667, 0.1726], ["C", 0.3333, 0.1667, 0.1726], ["C", 0.5, 0.5, 0.1726], ["C", 0.6667, 0.8333, 0.1726], ["C", 0.5, 1.0, 0.1726], ["C", 0.6667, 0.3333, 0.1726], ["C", 0.8333, 0.6667, 0.1726], ["C", 0.8333, 0.1667, 0.1726], ["Si", 1.0, 0.5, 0.2126], ["Si", 0.1667, 0.8333, 0.2126], ["Si", 0.0, 0.0, 0.2126], ["Si", 0.1667, 0.3333, 0.2126], ["Si", 0.3333, 0.6667, 0.2126], ["Si", 0.3333, 0.1667, 0.2126], ["Si", 0.5, 0.5, 0.2126], ["Si", 0.6667, 0.8333, 0.2126], ["Si", 0.5, 1.0, 0.2126], ["Si", 0.6667, 0.3333, 0.2126], ["Si", 0.8333, 0.6667, 0.2126], ["Si", 0.8333, 0.1667, 0.2126], ["C", 0.1667, 0.6667, 0.2259], ["C", 0.3333, 0.0, 0.2259], ["C", 0.1667, 0.1667, 0.2259], ["C", 0.3333, 0.5, 0.2259], ["C", 0.5, 0.8333, 0.2259], ["C", 0.5, 0.3333, 0.2259], ["C", 0.6667, 0.6667, 0.2259], ["C", 0.8333, 0.0, 0.2259], ["C", 0.6667, 0.1667, 0.2259], ["C", 0.8333, 0.5, 0.2259], ["C", 0.0, 0.8333, 0.2259], ["C", 0.0, 0.3333, 0.2259], ["H", 0.1667, 0.6667, 0.2485], ["H", 0.3333, 0.0, 0.2485], ["H", 0.1667, 0.1667, 0.2485], ["H", 0.3333, 0.5, 0.2485], ["H", 0.5, 0.8333, 0.2485], ["H", 0.5, 0.3333, 0.2485], ["H", 0.6667, 0.6667, 0.2485], ["H", 0.8333, 0.0, 0.2485], ["H", 0.6667, 0.1667, 0.2485], ["H", 0.8333, 0.5, 0.2485], ["H", 0.0, 0.8333, 0.2485], ["H", 0.0, 0.3333, 0.2485], ["Zn", 0.2885, 0.6396, 0.6887], ["O", 0.2731, 0.3537, 0.7197], ["O", 0.8698, 0.9665, 0.9108], ["O", 0.6558, 0.846, 0.6124], ["O", 0.4308, 0.1943, 0.717], ["O", 0.1747, 0.5002, 0.8622], ["Ga", 0.046, 0.9295, 0.7587], ["Ga", 0.1735, 0.76, 0.7844], ["O", 0.877, 0.0495, 0.8048], ["Ga", 0.485, 0.6696, 0.6357], ["O", 0.9305, 0.1953, 0.716], ["O", 0.982, 0.9846, 0.9667], ["O", 0.505, 0.8432, 0.6586], ["O", 0.8719, 0.7647, 0.7549], ["Zn", 0.848, 0.3423, 0.9451], ["Zn", 0.9857, 0.8316, 0.8293], ["O", 0.9931, 0.4967, 0.6131], ["O", 0.191, 0.7387, 0.673], ["O", 0.5499, 0.9939, 0.8184], ["O", 0.6327, 0.5432, 0.7139], ["Zn", 0.7306, 0.6336, 0.78], ["O", 0.9879, 0.6423, 0.8577], ["Zn", 0.5311, 0.9516, 0.8988], ["Ga", 0.7611, 0.1914, 0.7279], ["Zn", 0.6079, 0.1592, 0.8362], ["O", 0.4609, 0.6668, 0.8226], ["Ga", 0.2522, 0.226, 0.9381], ["O", 0.9696, 0.353, 0.662], ["O", 0.6963, 0.8315, 0.8614], ["O", 0.8129, 0.1743, 0.6135], ["O", 0.0198, 0.8647, 0.6579], ["O", 0.0065, 0.002, 0.6136], ["O", 0.95, 0.7612, 0.9113], ["Zn", 0.0882, 0.6501, 0.7337], ["O", 0.4309, 0.2996, 0.9191], ["O", 0.1399, 0.1269, 0.7599], ["Ga", 0.93, 0.4712, 0.6885], ["O", 0.1514, 0.1724, 0.6668], ["O", 0.6256, 0.1467, 0.9084], ["Zn", 0.6277, 0.6528, 0.8423], ["Ga", 0.1721, 0.6676, 0.95], ["O", 0.8523, 0.6826, 0.9658], ["Ga", 0.4913, 0.191, 0.6376], ["O", 0.6586, 0.8243, 0.9665], ["O", 0.5035, 0.5231, 0.6135], ["O", 0.1011, 0.5051, 0.7112], ["Ga", 0.4671, 0.4555, 0.8974], ["O", 0.5726, 0.8174, 0.9167], ["Ga", 0.9429, 0.3983, 0.7805], ["O", 0.3678, 0.5368, 0.9156], ["Zn", 0.328, 0.3531, 0.664], ["Ga", 0.6555, 0.0137, 0.637], ["O", 0.0131, 0.5071, 0.9658], ["Zn", 0.1436, 0.4602, 0.636], ["O", 0.1664, 0.3301, 0.6126], ["Ga", 0.6449, 0.8308, 0.6846], ["O", 0.1027, 0.8802, 0.7934], ["Zn", 0.3246, 0.8496, 0.6399], ["O", 0.5321, 0.5456, 0.77], ["Ga", 0.0918, 0.5714, 0.8381], ["O", 0.3339, 0.6755, 0.6132], ["Zn", 0.7146, 0.0454, 0.788], ["O", 0.1544, 0.2931, 0.8278], ["Ga", 0.2547, 0.1675, 0.7261], ["Zn", 0.07, 0.1981, 0.7924], ["O", 0.2386, 0.7228, 0.8175], ["O", 0.4593, 0.714, 0.7136], ["O", 0.339, 0.1641, 0.9662], ["O", 0.9327, 0.4316, 0.8185], ["Ga", 0.1003, 0.3456, 0.7302], ["O", 0.2778, 0.7987, 0.7506], ["Zn", 0.8012, 0.4973, 0.8361], ["Ga", 0.7181, 0.7945, 0.8984], ["O", 0.8368, 0.1744, 0.9644], ["O", 0.3276, 0.1615, 0.6139], ["O", 0.3354, 0.6737, 0.9657], ["Zn", 0.9639, 0.1637, 0.6751], ["Zn", 0.465, 0.5328, 0.7305], ["O", 0.3359, 0.0325, 0.6593], ["Ga", 0.0751, 0.2921, 0.8632], ["O", 0.6469, 0.6936, 0.6581], ["O", 0.1807, 0.3148, 0.9628], ["Zn", 0.8106, 0.9989, 0.9466], ["O", 0.0081, 0.5906, 0.7708], ["Ga", 0.8188, 0.3344, 0.6365], ["O", 0.1543, 0.8213, 0.9657], ["Ga", 0.4679, 0.859, 0.7376], ["Zn", 0.8467, 0.0095, 0.8444], ["Zn", 0.5104, 0.6951, 0.7837], ["O", 0.8259, 0.6752, 0.6133], ["O", 0.7761, 0.2317, 0.7671], ["O", 0.1365, 0.9585, 0.7207], ["Zn", 0.8343, 0.8564, 0.6383], ["O", 0.1434, 0.2362, 0.8927], ["Zn", 0.5036, 0.1729, 0.9406], ["Ga", 0.7717, 0.272, 0.8848], ["O", 0.5141, 0.5265, 0.9651], ["Ga", 0.0229, 0.8646, 0.9439], ["O", 0.6796, 0.3219, 0.8562], ["O", 0.678, 0.3517, 0.9634], ["O", 0.8756, 0.431, 0.9078], ["Ga", 0.804, 0.708, 0.7178], ["O", 0.7848, 0.6537, 0.8194], ["O", 0.7695, 0.3489, 0.7101], ["O", 0.7871, 0.8618, 0.7089], ["Ga", 0.1608, 0.0452, 0.6407], ["O", 0.955, 0.666, 0.7066], ["O", 0.8398, 0.5058, 0.6569], ["Zn", 0.4704, 0.0743, 0.6912], ["O", 0.089, 0.3659, 0.7687], ["O", 0.1671, 0.6731, 0.9126], ["O", 0.6596, 0.3332, 0.6129], ["Ga", 0.4906, 0.6701, 0.9438], ["Ga", 0.0507, 0.0346, 0.8926], ["O", 0.5083, 0.3474, 0.6609], ["O", 0.6425, 0.1714, 0.6561], ["O", 0.1583, 0.0341, 0.9231], ["Ga", 0.4293, 0.8154, 0.8345], ["Zn", 0.597, 0.3631, 0.7002], ["O", 0.324, 0.5308, 0.6597], ["Zn", 0.6638, 0.5275, 0.6422], ["O", 0.7905, 0.9975, 0.6604], ["O", 0.4979, 0.007, 0.6128], ["O", 0.4806, 0.4744, 0.8591], ["Zn", 0.3302, 0.4613, 0.8348], ["O", 0.6546, 0.6031, 0.9092], ["O", 0.5724, 0.8758, 0.7687], ["O", 0.3947, 0.8245, 0.8714], ["O", 0.5841, 0.0271, 0.7169], ["Ga", 0.1054, 0.8391, 0.6892], ["Zn", 0.9925, 0.6805, 0.635], ["O", 0.8722, 0.1983, 0.8647], ["O", 0.1651, 0.8295, 0.6132], ["Zn", 0.6873, 0.5343, 0.9447], ["Ga", 0.9885, 0.6287, 0.8972], ["O", 0.0082, 0.9731, 0.8559], ["Zn", 0.3058, 0.6379, 0.8915], ["O", 0.4997, 0.015, 0.9637]]}, "structure_after_r2scan": {"lattice_angstrom": [[9.228, 5.328, 0.0], [-9.228, 5.328, 0.0], [0.0, 0.0, 47.38]], "sites_fractional": [["Si", 0.9981, 0.4981, 0.578], ["Si", 0.1644, 0.8318, 0.5786], ["Si", 0.0004, 0.9995, 0.579], ["Si", 0.1662, 0.3314, 0.5792], ["Si", 0.3315, 0.667, 0.5781], ["Si", 0.3297, 0.1648, 0.5785], ["Si", 0.4973, 0.5024, 0.5789], ["Si", 0.6636, 0.8347, 0.5776], ["Si", 0.4976, 0.9996, 0.5776], ["Si", 0.6636, 0.3321, 0.5777], ["Si", 0.8296, 0.6669, 0.5785], ["Si", 0.8301, 0.167, 0.5785], ["C", 0.1645, 0.6656, 0.5654], ["C", 0.3309, 0.9991, 0.5653], ["C", 0.1653, 0.1653, 0.5653], ["C", 0.3314, 0.5003, 0.5652], ["C", 0.4974, 0.8336, 0.5646], ["C", 0.4971, 0.3336, 0.566], ["C", 0.6645, 0.6676, 0.5651], ["C", 0.8332, 0.001, 0.5659], ["C", 0.6642, 0.1663, 0.5646], ["C", 0.8311, 0.4997, 0.5655], ["C", 0.9981, 0.8321, 0.5653], ["C", 0.9983, 0.3319, 0.5655], ["Si", 0.1663, 0.6663, 0.5254], ["Si", 0.3327, 0.9997, 0.5253], ["Si", 0.1664, 0.1663, 0.5255], ["Si", 0.333, 0.5001, 0.5255], ["Si", 0.4994, 0.8332, 0.525], ["Si", 0.4991, 0.3333, 0.5256], ["Si", 0.6662, 0.6668, 0.5253], ["Si", 0.8337, 0.0004, 0.5256], ["Si", 0.6663, 0.1665, 0.5251], ["Si", 0.833, 0.5, 0.5254], ["Si", 0.9997, 0.8331, 0.5255], ["Si", 0.9997, 0.3329, 0.5255], ["C", 0.1667, 0.5, 0.5121], ["C", 0.3333, 0.8333, 0.5121], ["C", 0.1667, 1.0, 0.5121], ["C", 0.3333, 0.3333, 0.5121], ["C", 0.5, 0.6667, 0.5121], ["C", 0.5, 0.1667, 0.5121], ["C", 0.6667, 0.5, 0.5121], ["C", 0.8333, 0.8333, 0.5121], ["C", 0.6667, 1.0, 0.5121], ["C", 0.8333, 0.3333, 0.5121], ["C", 0.0, 0.6667, 0.5121], ["C", 0.0, 0.1667, 0.5121], ["Si", 0.1667, 0.5, 0.4721], ["Si", 0.3333, 0.8333, 0.4721], ["Si", 0.1667, 1.0, 0.4721], ["Si", 0.3333, 0.3333, 0.4721], ["Si", 0.5, 0.6667, 0.4721], ["Si", 0.5, 0.1667, 0.4721], ["Si", 0.6667, 0.5, 0.4721], ["Si", 0.8333, 0.8333, 0.4721], ["Si", 0.6667, 1.0, 0.4721], ["Si", 0.8333, 0.3333, 0.4721], ["Si", 0.0, 0.6667, 0.4721], ["Si", 0.0, 0.1667, 0.4721], ["C", 0.1667, 0.6667, 0.4588], ["C", 0.3333, 0.0, 0.4588], ["C", 0.1667, 0.1667, 0.4588], ["C", 0.3333, 0.5, 0.4588], ["C", 0.5, 0.8333, 0.4588], ["C", 0.5, 0.3333, 0.4588], ["C", 0.6667, 0.6667, 0.4588], ["C", 0.8333, 0.0, 0.4588], ["C", 0.6667, 0.1667, 0.4588], ["C", 0.8333, 0.5, 0.4588], ["C", 0.0, 0.8333, 0.4588], ["C", 0.0, 0.3333, 0.4588], ["Si", 0.1667, 0.6667, 0.419], ["Si", 0.3333, 0.0, 0.419], ["Si", 0.1667, 0.1667, 0.419], ["Si", 0.3333, 0.5, 0.419], ["Si", 0.5, 0.8333, 0.419], ["Si", 0.5, 0.3333, 0.419], ["Si", 0.6667, 0.6667, 0.419], ["Si", 0.8333, 0.0, 0.419], ["Si", 0.6667, 0.1667, 0.419], ["Si", 0.8333, 0.5, 0.419], ["Si", 0.0, 0.8333, 0.419], ["Si", 0.0, 0.3333, 0.419], ["C", 1.0, 0.5, 0.4058], ["C", 0.1667, 0.8333, 0.4058], ["C", 0.0, 0.0, 0.4058], ["C", 0.1667, 0.3333, 0.4058], ["C", 0.3333, 0.6667, 0.4058], ["C", 0.3333, 0.1667, 0.4058], ["C", 0.5, 0.5, 0.4058], ["C", 0.6667, 0.8333, 0.4058], ["C", 0.5, 1.0, 0.4058], ["C", 0.6667, 0.3333, 0.4058], ["C", 0.8333, 0.6667, 0.4058], ["C", 0.8333, 0.1667, 0.4058], ["Si", 1.0, 0.5, 0.3658], ["Si", 0.1667, 0.8333, 0.3658], ["Si", 0.0, 0.0, 0.3658], ["Si", 0.1667, 0.3333, 0.3658], ["Si", 0.3333, 0.6667, 0.3658], ["Si", 0.3333, 0.1667, 0.3658], ["Si", 0.5, 0.5, 0.3658], ["Si", 0.6667, 0.8333, 0.3658], ["Si", 0.5, 1.0, 0.3658], ["Si", 0.6667, 0.3333, 0.3658], ["Si", 0.8333, 0.6667, 0.3658], ["Si", 0.8333, 0.1667, 0.3658], ["C", 0.1667, 0.6667, 0.3525], ["C", 0.3333, 0.0, 0.3525], ["C", 0.1667, 0.1667, 0.3525], ["C", 0.3333, 0.5, 0.3525], ["C", 0.5, 0.8333, 0.3525], ["C", 0.5, 0.3333, 0.3525], ["C", 0.6667, 0.6667, 0.3525], ["C", 0.8333, 0.0, 0.3525], ["C", 0.6667, 0.1667, 0.3525], ["C", 0.8333, 0.5, 0.3525], ["C", 0.0, 0.8333, 0.3525], ["C", 0.0, 0.3333, 0.3525], ["H", 0.1667, 0.6667, 0.3299], ["H", 0.3333, 0.0, 0.3299], ["H", 0.1667, 0.1667, 0.3299], ["H", 0.3333, 0.5, 0.3299], ["H", 0.5, 0.8333, 0.3299], ["H", 0.5, 0.3333, 0.3299], ["H", 0.6667, 0.6667, 0.3299], ["H", 0.8333, 0.0, 0.3299], ["H", 0.6667, 0.1667, 0.3299], ["H", 0.8333, 0.5, 0.3299], ["H", 0.0, 0.8333, 0.3299], ["H", 0.0, 0.3333, 0.3299], ["Si", 0.0027, 0.499, 0.001], ["Si", 0.168, 0.8346, 0.0012], ["Si", 0.9986, 0.9978, 0.001], ["Si", 0.1703, 0.3268, 0.9972], ["Si", 0.3366, 0.6675, 0.0014], ["Si", 0.3338, 0.1639, 0.0008], ["Si", 0.5033, 0.5034, 0.9999], ["Si", 0.6658, 0.8308, 0.0008], ["Si", 0.5002, 0.0012, 0.9979], ["Si", 0.6684, 0.3352, 0.9994], ["Si", 0.8381, 0.6699, 0.0003], ["Si", 0.8338, 0.167, 0.9994], ["C", 0.1688, 0.667, 0.0133], ["C", 0.3347, 0.9986, 0.0136], ["C", 0.1668, 0.1641, 0.0134], ["C", 0.3335, 0.4982, 0.0123], ["C", 0.5009, 0.8346, 0.0132], ["C", 0.5018, 0.3349, 0.0126], ["C", 0.6699, 0.6668, 0.0138], ["C", 0.8324, 0.0003, 0.0131], ["C", 0.6677, 0.1682, 0.0123], ["C", 0.8356, 0.5005, 0.0129], ["C", 0.0024, 0.8339, 0.0141], ["C", 0.0038, 0.332, 0.012], ["Si", 0.1672, 0.6668, 0.0534], ["Si", 0.3336, 0.9995, 0.0531], ["Si", 0.1665, 0.1664, 0.053], ["Si", 0.333, 0.499, 0.0527], ["Si", 0.5002, 0.834, 0.053], ["Si", 0.5006, 0.3338, 0.0528], ["Si", 0.6672, 0.6665, 0.0533], ["Si", 0.8329, 0.0003, 0.053], ["Si", 0.6666, 0.1668, 0.0525], ["Si", 0.8332, 0.4997, 0.053], ["Si", 0.0005, 0.8336, 0.0535], ["Si", 0.0009, 0.3326, 0.0525], ["C", 0.1667, 0.5, 0.0663], ["C", 0.3333, 0.8333, 0.0663], ["C", 0.1667, 1.0, 0.0663], ["C", 0.3333, 0.3333, 0.0663], ["C", 0.5, 0.6667, 0.0663], ["C", 0.5, 0.1667, 0.0663], ["C", 0.6667, 0.5, 0.0663], ["C", 0.8333, 0.8333, 0.0663], ["C", 0.6667, 1.0, 0.0663], ["C", 0.8333, 0.3333, 0.0663], ["C", 0.0, 0.6667, 0.0663], ["C", 0.0, 0.1667, 0.0663], ["Si", 0.1667, 0.5, 0.1063], ["Si", 0.3333, 0.8333, 0.1063], ["Si", 0.1667, 1.0, 0.1063], ["Si", 0.3333, 0.3333, 0.1063], ["Si", 0.5, 0.6667, 0.1063], ["Si", 0.5, 0.1667, 0.1063], ["Si", 0.6667, 0.5, 0.1063], ["Si", 0.8333, 0.8333, 0.1063], ["Si", 0.6667, 1.0, 0.1063], ["Si", 0.8333, 0.3333, 0.1063], ["Si", 0.0, 0.6667, 0.1063], ["Si", 0.0, 0.1667, 0.1063], ["C", 0.1667, 0.6667, 0.1196], ["C", 0.3333, 0.0, 0.1196], ["C", 0.1667, 0.1667, 0.1196], ["C", 0.3333, 0.5, 0.1196], ["C", 0.5, 0.8333, 0.1196], ["C", 0.5, 0.3333, 0.1196], ["C", 0.6667, 0.6667, 0.1196], ["C", 0.8333, 0.0, 0.1196], ["C", 0.6667, 0.1667, 0.1196], ["C", 0.8333, 0.5, 0.1196], ["C", 0.0, 0.8333, 0.1196], ["C", 0.0, 0.3333, 0.1196], ["Si", 0.1667, 0.6667, 0.1594], ["Si", 0.3333, 0.0, 0.1594], ["Si", 0.1667, 0.1667, 0.1594], ["Si", 0.3333, 0.5, 0.1594], ["Si", 0.5, 0.8333, 0.1594], ["Si", 0.5, 0.3333, 0.1594], ["Si", 0.6667, 0.6667, 0.1594], ["Si", 0.8333, 0.0, 0.1594], ["Si", 0.6667, 0.1667, 0.1594], ["Si", 0.8333, 0.5, 0.1594], ["Si", 0.0, 0.8333, 0.1594], ["Si", 0.0, 0.3333, 0.1594], ["C", 1.0, 0.5, 0.1726], ["C", 0.1667, 0.8333, 0.1726], ["C", 0.0, 0.0, 0.1726], ["C", 0.1667, 0.3333, 0.1726], ["C", 0.3333, 0.6667, 0.1726], ["C", 0.3333, 0.1667, 0.1726], ["C", 0.5, 0.5, 0.1726], ["C", 0.6667, 0.8333, 0.1726], ["C", 0.5, 1.0, 0.1726], ["C", 0.6667, 0.3333, 0.1726], ["C", 0.8333, 0.6667, 0.1726], ["C", 0.8333, 0.1667, 0.1726], ["Si", 1.0, 0.5, 0.2126], ["Si", 0.1667, 0.8333, 0.2126], ["Si", 0.0, 0.0, 0.2126], ["Si", 0.1667, 0.3333, 0.2126], ["Si", 0.3333, 0.6667, 0.2126], ["Si", 0.3333, 0.1667, 0.2126], ["Si", 0.5, 0.5, 0.2126], ["Si", 0.6667, 0.8333, 0.2126], ["Si", 0.5, 1.0, 0.2126], ["Si", 0.6667, 0.3333, 0.2126], ["Si", 0.8333, 0.6667, 0.2126], ["Si", 0.8333, 0.1667, 0.2126], ["C", 0.1667, 0.6667, 0.2259], ["C", 0.3333, 0.0, 0.2259], ["C", 0.1667, 0.1667, 0.2259], ["C", 0.3333, 0.5, 0.2259], ["C", 0.5, 0.8333, 0.2259], ["C", 0.5, 0.3333, 0.2259], ["C", 0.6667, 0.6667, 0.2259], ["C", 0.8333, 0.0, 0.2259], ["C", 0.6667, 0.1667, 0.2259], ["C", 0.8333, 0.5, 0.2259], ["C", 0.0, 0.8333, 0.2259], ["C", 0.0, 0.3333, 0.2259], ["H", 0.1667, 0.6667, 0.2485], ["H", 0.3333, 0.0, 0.2485], ["H", 0.1667, 0.1667, 0.2485], ["H", 0.3333, 0.5, 0.2485], ["H", 0.5, 0.8333, 0.2485], ["H", 0.5, 0.3333, 0.2485], ["H", 0.6667, 0.6667, 0.2485], ["H", 0.8333, 0.0, 0.2485], ["H", 0.6667, 0.1667, 0.2485], ["H", 0.8333, 0.5, 0.2485], ["H", 0.0, 0.8333, 0.2485], ["H", 0.0, 0.3333, 0.2485], ["Zn", 0.2842, 0.6205, 0.6885], ["O", 0.271, 0.3331, 0.7209], ["O", 0.8674, 0.9545, 0.9108], ["O", 0.6552, 0.8404, 0.6123], ["O", 0.4313, 0.1754, 0.7165], ["O", 0.168, 0.4822, 0.8628], ["Ga", 0.049, 0.9086, 0.7593], ["Ga", 0.1764, 0.7388, 0.7844], ["O", 0.879, 0.0457, 0.8049], ["Ga", 0.4846, 0.662, 0.6354], ["O", 0.9316, 0.1787, 0.7149], ["O", 0.9813, 0.9807, 0.9667], ["O", 0.5067, 0.8346, 0.6587], ["O", 0.8714, 0.7482, 0.7549], ["Zn", 0.8488, 0.3382, 0.946], ["Zn", 0.9956, 0.7985, 0.8316], ["O", 0.9935, 0.4929, 0.6132], ["O", 0.1912, 0.7252, 0.6728], ["O", 0.5775, 0.9798, 0.82], ["O", 0.6331, 0.5252, 0.7143], ["Zn", 0.7293, 0.6149, 0.7798], ["O", 0.9891, 0.6279, 0.8568], ["Zn", 0.5278, 0.9413, 0.899], ["Ga", 0.7606, 0.1721, 0.7265], ["Zn", 0.7146, 0.1561, 0.8355], ["O", 0.4586, 0.6465, 0.8234], ["Ga", 0.2477, 0.2155, 0.9393], ["O", 0.9686, 0.3418, 0.6614], ["O", 0.7005, 0.8097, 0.8609], ["O", 0.813, 0.1676, 0.6133], ["O", 0.0167, 0.8495, 0.6581], ["O", 0.0051, 0.994, 0.6136], ["O", 0.953, 0.7558, 0.9109], ["Zn", 0.086, 0.6329, 0.7335], ["O", 0.4253, 0.2884, 0.9199], ["O", 0.1444, 0.1057, 0.761], ["Ga", 0.9257, 0.4546, 0.6883], ["O", 0.1532, 0.1581, 0.6653], ["O", 0.6174, 0.1351, 0.91], ["Zn", 0.6238, 0.6283, 0.8423], ["Ga", 0.1717, 0.6645, 0.9501], ["O", 0.8518, 0.6804, 0.9656], ["Ga", 0.491, 0.1774, 0.6367], ["O", 0.6571, 0.8213, 0.9663], ["O", 0.5012, 0.5154, 0.6135], ["O", 0.0976, 0.4875, 0.711], ["Ga", 0.4656, 0.4451, 0.8985], ["O", 0.5709, 0.8053, 0.916], ["Ga", 0.9428, 0.377, 0.7798], ["O", 0.3667, 0.5273, 0.9161], ["Zn", 0.323, 0.3383, 0.6559], ["Ga", 0.6571, 0.0047, 0.6365], ["O", 0.0128, 0.5047, 0.9658], ["Zn", 0.1415, 0.457, 0.6354], ["O", 0.1707, 0.3272, 0.6129], ["Ga", 0.6487, 0.8219, 0.6837], ["O", 0.0998, 0.8537, 0.7939], ["Zn", 0.3232, 0.8367, 0.6393], ["O", 0.5309, 0.525, 0.7696], ["Ga", 0.0915, 0.5527, 0.8374], ["O", 0.3345, 0.6734, 0.6132], ["Zn", 0.7093, 0.0201, 0.7859], ["O", 0.1467, 0.2779, 0.828], ["Ga", 0.2562, 0.1497, 0.7263], ["Zn", 0.0773, 0.1846, 0.7919], ["O", 0.2423, 0.7057, 0.8177], ["O", 0.4514, 0.6895, 0.7136], ["O", 0.3355, 0.157, 0.9669], ["O", 0.931, 0.4071, 0.8182], ["Ga", 0.0998, 0.3288, 0.7296], ["O", 0.2764, 0.7804, 0.7502], ["Zn", 0.7932, 0.4738, 0.8356], ["Ga", 0.7169, 0.7816, 0.8987], ["O", 0.836, 0.1692, 0.9643], ["O", 0.3276, 0.1558, 0.6138], ["O", 0.3346, 0.6703, 0.9656], ["Zn", 0.9699, 0.1539, 0.6736], ["Zn", 0.4626, 0.5133, 0.7298], ["O", 0.3364, 0.0179, 0.6586], ["Ga", 0.0619, 0.2739, 0.863], ["O", 0.6465, 0.683, 0.6577], ["O", 0.1789, 0.3099, 0.963], ["Zn", 0.812, 0.9943, 0.9466], ["O", 0.0098, 0.5701, 0.7708], ["Ga", 0.8174, 0.3249, 0.6362], ["O", 0.1538, 0.8173, 0.9656], ["Ga", 0.4655, 0.8368, 0.7368], ["Zn", 0.8532, 0.9658, 0.8409], ["Zn", 0.5008, 0.6678, 0.7843], ["O", 0.8245, 0.6676, 0.6133], ["O", 0.7783, 0.2107, 0.7658], ["O", 0.1372, 0.9407, 0.7209], ["Zn", 0.8337, 0.8461, 0.6372], ["O", 0.1321, 0.2177, 0.8918], ["Zn", 0.499, 0.1641, 0.9417], ["Ga", 0.7545, 0.267, 0.8865], ["O", 0.5141, 0.5226, 0.9652], ["Ga", 0.0186, 0.8557, 0.9444], ["O", 0.6792, 0.2979, 0.8539], ["O", 0.6766, 0.3469, 0.9637], ["O", 0.8676, 0.4259, 0.9085], ["Ga", 0.802, 0.6921, 0.7178], ["O", 0.7827, 0.6325, 0.8193], ["O", 0.7654, 0.3296, 0.7095], ["O", 0.7793, 0.844, 0.71], ["Ga", 0.1596, 0.0261, 0.6398], ["O", 0.9535, 0.6498, 0.7066], ["O", 0.8375, 0.4939, 0.657], ["Zn", 0.4732, 0.0587, 0.6902], ["O", 0.0915, 0.3491, 0.7681], ["O", 0.165, 0.6619, 0.9125], ["O", 0.66, 0.3264, 0.6128], ["Ga", 0.4884, 0.6643, 0.9443], ["Ga", 0.0484, 0.0178, 0.8928], ["O", 0.506, 0.3344, 0.6596], ["O", 0.6427, 0.1601, 0.6561], ["O", 0.1563, 0.0252, 0.9237], ["Ga", 0.4406, 0.8066, 0.8347], ["Zn", 0.5923, 0.3467, 0.6988], ["O", 0.3226, 0.5202, 0.6585], ["Zn", 0.6617, 0.5157, 0.6415], ["O", 0.7918, 0.9872, 0.6603], ["O", 0.4984, 0.0025, 0.6127], ["O", 0.4756, 0.4558, 0.8601], ["Zn", 0.324, 0.4416, 0.8368], ["O", 0.6558, 0.5902, 0.9091], ["O", 0.5652, 0.8484, 0.7683], ["O", 0.3971, 0.81, 0.8713], ["O", 0.5835, 0.0053, 0.7161], ["Ga", 0.1035, 0.8229, 0.6891], ["Zn", 0.9899, 0.6697, 0.6346], ["O", 0.8596, 0.1896, 0.8656], ["O", 0.1641, 0.829, 0.6134], ["Zn", 0.6866, 0.5266, 0.9454], ["Ga", 0.9883, 0.6206, 0.8969], ["O", 0.0148, 0.9485, 0.8561], ["Zn", 0.3031, 0.6247, 0.8914], ["O", 0.496, 0.007, 0.9641]]}, "definitions": "The barrier for holes is the channel's valence edge less the insulator's, and that for electrons is the insulator's conduction edge less the channel's. By our own rule, the glass's valence edge passes over one filled level for every 20 anions, which in oxides usually puts it 0.2 to 0.7 eV under the highest, and with nitrogen can put it further. Its conduction edge passes over up to as many empty levels that are spread over fewer than ten atoms.", "run_times": ["r²SCAN and HSE06 on the channel's crystal (8 atoms): 8 s on 16 vCPUs (Intel Xeon).", "melt, quench and vibrations of the glass with PET-MAD, 6 runs (135 atoms): 3,164 to 4,138 s each on 4 vCPUs (AMD EPYC).", "r²SCAN relaxation of the glass in the DFT code, 6 runs (135 atoms): 243 to 547 s each on 16 vCPUs (AMD EPYC, Intel Xeon).", "levels of the glass in the DFT code, once with HSE06 and twice with dielectric-dependent PBE0, 6 runs (135 atoms): 527 to 1,126 s each on 16 vCPUs (AMD EPYC, Intel Xeon).", "melt and quench of the insulator on the channel with PET-MAD, 10 runs (306 atoms): 838 to 2,071 s each on 16 vCPUs (AMD EPYC, Intel Xeon).", "r²SCAN relaxation of the stack in the DFT code, 10 runs (402 atoms): 218 to 411 s each on 16 vCPUs (AMD EPYC, Intel Xeon)."]}